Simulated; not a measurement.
{"series": "Exchange of OiPr in B(OiPr)3 with a co-reactant, in the gas", "what_changes": "the co-reactant", "about": "These values are gathered from the members' own records, and the series may have further members that aren't given here. A pair of members is compared in the methods that have both. The methods disagree on it if two put it in opposite orders, each by more than any stated margin, and it's otherwise too close to tell if one is within that margin. Signs are counted likewise. A percentage is null where the mean size is within the margin. Agreement between methods doesn't show that they're right.", "quantities": [{"quantity": "the reaction's enthalpy at 298 K, in kJ/mol", "methods_and_checks": ["Single points, in Gaussian bases, on PBE0-D3(BJ) structures, with shared vibrational and spin–orbit terms. CCSD(T) is in a triple-zeta basis, with MP2's correction to quadruple zeta. A member may never have been made. The check that follows covers only the members that are marked as within it. On 30 measured exchange enthalpies (nearly all the mean, per ligand, of replacing all of a centre's halides, methyls or hydrides with HF or water), ωB97M-V is off by a mean of 5 kJ/mol (11%), and passes the marks that were set beforehand."], "members": [{"member": "HF, which leaves F on the centre and gives H–OiPr", "ωB97M-V": -10.1, "PBE0-D3(BJ)": -11.2, "r²SCAN-D4": -14.4, "ωB97M(2)": -8.6, "CCSD(T)": -6.8}, {"member": "NH3, which leaves NH2 on the centre and gives H–OiPr", "ωB97M-V": 41.2, "PBE0-D3(BJ)": 36.1, "r²SCAN-D4": 40.9, "ωB97M(2)": 41.7, "CCSD(T)": 43.9}, {"member": "H2O, which leaves OH on the centre and gives H–OiPr", "ωB97M-V": 8.3, "PBE0-D3(BJ)": 5.7, "r²SCAN-D4": 6.1, "ωB97M(2)": 8.6, "CCSD(T)": 10.0}, {"member": "H2S, which leaves SH on the centre and gives H–OiPr", "ωB97M-V": 72.0, "PBE0-D3(BJ)": 61.5, "r²SCAN-D4": 67.0, "ωB97M(2)": 69.4, "CCSD(T)": 71.6}], "agreement": {"margin": 4.0, "all methods": {"on_each_member's_sign": {"agree": 4, "disagree": 0}, "on_each_pair's_order": {"agree": 6, "disagree": 0}}, "PBE0-D3(BJ) against ωB97M-V": {"on_each_member's_sign": {"agree": 4, "disagree": 0}, "on_each_pair's_order": {"agree": 6, "disagree": 0}, "mean_difference": -4.83, "mean_absolute_difference_as_percent_of_the_mean_size": 14.7, "mean_absolute_difference_in_changes_between_members_as_percent_of_their_mean_size": 11.0}, "r²SCAN-D4 against ωB97M-V": {"on_each_member's_sign": {"agree": 4, "disagree": 0}, "on_each_pair's_order": {"agree": 6, "disagree": 0}, "mean_difference": -2.95, "mean_absolute_difference_as_percent_of_the_mean_size": 9.0, "mean_absolute_difference_in_changes_between_members_as_percent_of_their_mean_size": 5.8}, "ωB97M(2) against ωB97M-V": {"on_each_member's_sign": {"agree": 4, "disagree": 0}, "on_each_pair's_order": {"agree": 6, "disagree": 0}, "mean_difference": -0.075, "mean_absolute_difference_as_percent_of_the_mean_size": 3.7, "mean_absolute_difference_in_changes_between_members_as_percent_of_their_mean_size": 4.5}, "CCSD(T) against ωB97M-V": {"on_each_member's_sign": {"agree": 4, "disagree": 0}, "on_each_pair's_order": {"agree": 6, "disagree": 0}, "mean_difference": 1.82, "mean_absolute_difference_as_percent_of_the_mean_size": 6.2, "mean_absolute_difference_in_changes_between_members_as_percent_of_their_mean_size": 4.3}}}, {"quantity": "the saddle point's enthalpy over the separate reactants at 298 K, in kJ/mol", "methods_and_checks": ["Single points, in Gaussian bases, on PBE0-D3(BJ) structures, with shared vibrational and spin–orbit terms. CCSD(T) is in a triple-zeta basis, with MP2's correction to quadruple zeta. A member may never have been made. The check that follows covers only the members that are marked as within it. A check on 9 measured activation energies (of β-hydride elimination from alkyls of B, Al and Ga, and of the decay of SiH4, Si2H6 and GeH4) missed its marks, as only 5 gave a saddle in PBE0. With ωB97M-V added for such saddles, 9 of the same cases give one, and ωB97M-V is off by a mean of 10 kJ/mol (6.3%), and most on Si2H6, whose saddle lies under its products. Its changes between like molecules are 83% off, and too few are clear for a verdict. Any complex of the two reactants isn't calculated here. Where a Lewis acid meets a base such as NH3 or H2O, the barrier from their complex can be higher by 100 kJ/mol or more."], "members": [{"member": "HF, which leaves F on the centre and gives H–OiPr", "ωB97M-V": 62.2, "PBE0-D3(BJ)": 62.5, "r²SCAN-D4": 52.9, "ωB97M(2)": 68.5, "CCSD(T)": 72.4}, {"member": "NH3, which leaves NH2 on the centre and gives H–OiPr", "ωB97M-V": 106.8, "PBE0-D3(BJ)": 97.3, "r²SCAN-D4": 98.4, "ωB97M(2)": 110.7, "CCSD(T)": 110.8}, {"member": "H2O, which leaves OH on the centre and gives H–OiPr", "ωB97M-V": 89.1, "PBE0-D3(BJ)": 84.2, "r²SCAN-D4": 80.8, "ωB97M(2)": 94.0, "CCSD(T)": 94.6}, {"member": "H2S, which leaves SH on the centre and gives H–OiPr", "ωB97M-V": 114.3, "PBE0-D3(BJ)": 100.7, "r²SCAN-D4": 99.0, "ωB97M(2)": 117.6, "CCSD(T)": 118.3}], "agreement": {"margin": 4.0, "all methods": {"on_each_member's_sign": {"agree": 4, "disagree": 0}, "on_each_pair's_order": {"agree": 5, "disagree": 0, "too_close_to_tell": 1}}, "PBE0-D3(BJ) against ωB97M-V": {"on_each_member's_sign": {"agree": 4, "disagree": 0}, "on_each_pair's_order": {"agree": 5, "disagree": 0, "too_close_to_tell": 1}, "mean_difference": -6.92, "mean_absolute_difference_as_percent_of_the_mean_size": 7.6, "mean_absolute_difference_in_changes_between_members_as_percent_of_their_mean_size": 26.6}, "r²SCAN-D4 against ωB97M-V": {"on_each_member's_sign": {"agree": 4, "disagree": 0}, "on_each_pair's_order": {"agree": 5, "disagree": 0, "too_close_to_tell": 1}, "mean_difference": -10.3, "mean_absolute_difference_as_percent_of_the_mean_size": 11.1, "mean_absolute_difference_in_changes_between_members_as_percent_of_their_mean_size": 12.6}, "ωB97M(2) against ωB97M-V": {"on_each_member's_sign": {"agree": 4, "disagree": 0}, "on_each_pair's_order": {"agree": 6, "disagree": 0}, "mean_difference": 4.6, "mean_absolute_difference_as_percent_of_the_mean_size": 4.9, "mean_absolute_difference_in_changes_between_members_as_percent_of_their_mean_size": 5.7}, "CCSD(T) against ωB97M-V": {"on_each_member's_sign": {"agree": 4, "disagree": 0}, "on_each_pair's_order": {"agree": 6, "disagree": 0}, "mean_difference": 5.93, "mean_absolute_difference_as_percent_of_the_mean_size": 6.4, "mean_absolute_difference_in_changes_between_members_as_percent_of_their_mean_size": 11.6}}}]}